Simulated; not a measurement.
{"formula": "Sc2CO", "space_group": "R-3m", "property": "electric field gradients and quadrupole couplings", "method": {"name": "r²SCAN", "program": "dft", "known_error": "In our tests on 74 crystals, 83 quadrupole couplings of various elements lay typically 10% from the measured ones, and within 25% four times in five, though small ones can be far off."}, "notes": ["The gradients are for atoms at rest. Vzz is the tensor's principal value of largest size. A coupling is the size of eQVzz/h, for the isotope's tabulated quadrupole moment Q (Stone, IAEA, INDC(NDS)-0833, 2021)."], "caution": "Some of these results are doubtful; see the notes after them.", "values": {"sites": {"Sc": {"Vzz_1e21_V_per_m2": 1.02, "asymmetry": 0.0, "Vzz_axis": "along c", "isotope": "45Sc", "quadrupole_coupling_size_MHz": 5.4, "highest_NQR_line_MHz": 1.16}, "C": {"Vzz_1e21_V_per_m2": 0.25, "asymmetry": 0.0}, "O": {"Vzz_1e21_V_per_m2": -1.35, "asymmetry": 0.0, "isotope": "17O", "quadrupole_coupling_size_MHz": 0.834, "highest_NQR_line_MHz": 0.25}}}, "structure": {"cell": {"a": 3.235, "c": 15.846}, "sites": [["Sc", "6c", 0, 0, 0.2536], ["C", "3a", 0, 0, 0], ["O", "3b", 0, 0, 0.5]], "relaxed_in": "r²SCAN", "starting_structure": "a calculated one from the Materials Project"}, "ground_state": {"method": "r²SCAN", "program": "dft", "energy_above_hull_meV_per_atom": 20, "magnetic_order": "none"}, "notes_on_the_results": {"notes": ["At C and O, a coarser mesh of k-points may change the gradient by up to a quarter, or by 0.04 × 10²¹ V/m² where it is small.", "The remaining notes are on the crystal's structure and ground state.", "The crystal lies 20 meV per atom above another structure of this formula, one from our own calculations in space group I4_1/amd.", "The ground state's bands, in r²SCAN, touch or overlap only slightly, and that functional can close a real gap."]}, "run_times": {"this_property": ["r²SCAN single point with electric field gradients (4 atoms, 21,952 k-points): 14 s on 16 vCPUs (AMD EPYC).", "r²SCAN single point with electric field gradients (4 atoms, 8,788 k-points): 17 s on 4 vCPUs (AMD EPYC).", "Together these used 4.9 vCPU-minutes."]}}